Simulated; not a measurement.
{"formula": "MgCdSi2P4", "space_group": "I-4", "property": "point defect", "of": {"defect": "O on P's site"}, "method": {"name": "HSE06 supercell at one k-point, with the atoms held where r²SCAN left them after a search in PBEsol, and corrected for its size", "program": "VASP 6.6.1, with our DFT code for the band gap and the permittivities, and pydefect 0.10.1 for the correction", "known_error": "Twenty donors' levels were 0.13 eV from measured ones on average, but the eight deeper than 0.1 eV were 0.3 off and the worst 1.2."}, "notes": ["Charges from +1 to −3 were calculated, in a supercell of 48 atoms whose images lie 10.4 Å apart. There, at one mean-value k-point, away from Γ, VASP relaxed 17 defect structures with PBEsol, and then, with r²SCAN, the best at each charge that the defect held. A relaxation stops, often at its first step in the second functional, once it is predicted to gain under 4 meV more in the first or 8 meV in the second, and that gain is counted. One that runs out of steps may have up to 50 meV left. The size correction (after Kumagai and Oba) uses a static permittivity of 10.9 to 11.1 by axis.", "Only the nearest neighbours are listed, so longer bonds may be left out.", "The remaining notes are on the crystal's structure and ground state.", "The gap in r²SCAN is typically 20 to 30% too narrow, by our tests."], "caution": "Some of these results are doubtful; see the notes after them.", "structure": {"cell": {"a": 5.702, "c": 10.355}, "sites": [["Mg", "2a", 0, 0, 0], ["Cd", "2c", 0, 0.5, 0.25], ["Si", "2b", 0, 0, 0.5], ["Si", "2d", 0, 0.5, 0.75], ["P", "8g", 0.2056, 0.253, 0.6231]], "relaxed_in": "r²SCAN", "starting_structure": "a calculated one from the Open Quantum Materials Database"}, "values": {"host_band_gap_eV": 2.11, "stable_charges": [1, 0, -1], "transition_levels": [{"charges": "+1/0", "above_valence_band_eV": 1.38, "below_conduction_band_eV": 0.73}, {"charges": "0/-1", "above_valence_band_eV": 1.53, "below_conduction_band_eV": 0.58}]}, "ground_state": {"method": "r²SCAN", "program": "our DFT code", "energy_above_hull_meV_per_atom": 0, "magnetic_order": "none"}, "notes_on_the_results": {"notes": ["VASP then ran HSE06 on three of the defect's structures and on the perfect cell, with the atoms held. Those are the states that were stable in r²SCAN or might become so, and the hybrid hasn't tested any other charge. The valence-band top is the perfect cell's highest level, moved by r²SCAN's step from its k-point to the true top, and the gap of 2.1 eV is HSE06's by our DFT code.", "As the Fermi level rises through the gap, the defect's charge goes from +1 to 0, then −1. (+1/0) lies 1.38 eV above the valence-band top and 0.73 eV below the conduction-band bottom. (0/−1) lies 1.53 eV above the valence-band top and 0.58 eV below the conduction-band bottom.", "Counting from the valence-band top, the study from r²SCAN's energies, in the same gap, has (+1/0) at 1.25 eV; (0/−1) at 1.52 eV.", "At a charge of +1, it has 2 Si at 1.79 Å and 1 Mg at 2.39 Å, where P had 2 Si at 2.25 Å, 1 Mg at 2.54 Å and 1 Cd at 2.57 Å (of which 1 Cd is now 3.49 Å away), and lies 0.5 Å off the site. At a charge of 0, with one unpaired electron and 54% of the atoms' spin on one Si, it has 1 Si at 1.65 Å, 1 Mg at 1.99 Å and 1 Cd at 2.55 Å, where P had 2 Si at 2.25 Å, 1 Mg at 2.54 Å and 1 Cd at 2.57 Å (of which 1 Si is now 3.11 Å away), and lies 0.7 Å off the site. At a charge of −1, it has 1 Si at 1.62 Å, 1 Mg at 1.94 Å and 1 Cd at 2.51 Å, where P had 2 Si at 2.25 Å, 1 Mg at 2.54 Å and 1 Cd at 2.57 Å (of which 1 Si is now 3.05 Å away), and lies 0.9 Å off the site.", "The charge 0 is stable by only 0.08 eV, which is within this method's error, so it may not be stable at all."]}, "run_times": {"this_property": ["Our DFT code, r²SCAN single point (8 atoms, 4×4×4 k-mesh): 4 s on 4 vCPUs (AMD EPYC 9R05).", "Our DFT code, HSE06 single point with band energies (8 atoms, 4×4×4 k-mesh, bands at 2 k-points): 31 s on 16 vCPUs (AMD EPYC).", "Our DFT code, r²SCAN single point with band energies (8 atoms, 5×5×5 k-mesh, bands at 4 k-points): 8 s on 4 vCPUs (Intel Xeon 6975P-C).", "Our DFT code, r²SCAN DFPT Γ-point phonons, permittivity and Born charges with their ground state (8 atoms, 5×5×5 k-mesh, further k-points of its own for the field's response): 2.2 min on 4 vCPUs (Intel Xeon Platinum 8488C).", "pydefect, finite-size charge corrections, 20 runs: 1 to 3 s each on 4 vCPUs, summing to 43 s.", "Its runs, timed or not, include those on the perfect crystal, and the semilocal search for the defect's structures."]}}